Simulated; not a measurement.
{"formula": "LaRuSi3", "space_group": "I4mm", "property": "electric field gradients and quadrupole couplings", "method": {"name": "r²SCAN", "program": "dft", "known_error": "In our tests on 74 crystals, 83 quadrupole couplings of various elements lay typically 10% from the measured ones, and within 25% four times in five, though small ones can be far off."}, "notes": ["The gradients are for atoms at rest. Vzz is the tensor's principal value of largest size. A coupling is the size of eQVzz/h, for the isotope's tabulated quadrupole moment Q (Stone, IAEA, INDC(NDS)-0833, 2021). A site's number counts its element's sites in the structure's order."], "caution": "Some of these results are doubtful; see the notes after them.", "values": {"sites": {"La": {"Vzz_1e21_V_per_m2": 2.45, "asymmetry": 0.0, "Vzz_axis": "along c (towards a neighbouring Ru)", "isotope": "139La", "quadrupole_coupling_size_MHz": 12.2, "highest_NQR_line_MHz": 2.62}, "Ru": {"Vzz_1e21_V_per_m2": -2.6, "asymmetry": 0.0, "isotope": "101Ru", "quadrupole_coupling_size_MHz": 29.0, "highest_NQR_line_MHz": 8.69}, "Si1": {"Vzz_1e21_V_per_m2": -3.35, "asymmetry": 0.0}, "Si2": {"Vzz_1e21_V_per_m2": 6.78, "asymmetry": 0.16}}}, "structure": {"cell": {"a": 4.261, "c": 9.977}, "sites": [["La", "2a", 0, 0, 0], ["Ru", "2a", 0, 0, 0.3432], ["Si", "2a", 0, 0, 0.5804], ["Si", "4b", 0, 0.5, 0.2383]], "relaxed_in": "r²SCAN", "starting_structure": "a calculated one from the Materials Project"}, "ground_state": {"method": "r²SCAN", "program": "dft", "energy_above_hull_meV_per_atom": 4, "magnetic_order": "none"}, "notes_on_the_results": {"notes": ["At Ru, Si1 and Si2, a coarser mesh of k-points may change the gradient by up to a quarter, or by 0.04 × 10²¹ V/m² where it is small."]}, "run_times": {"this_property": ["r²SCAN single point with electric field gradients, 2 runs (5 atoms): 9 s (2,025 k-points) and 16 s (4,500 k-points) on 4 vCPUs (AMD EPYC)."]}}